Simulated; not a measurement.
{"formula": "Y2Mg2Zn15", "space_group": "R-3m", "property": "plasma frequency and Fermi velocity", "method": {"name": "r²SCAN", "program": "The DFT code and BoltzTraP2 26.3.1", "known_error": "In our tests on 28 metals, its plasma frequencies missed the measured ones by 13% in the median and were mostly too high, most of all in the magnets Fe and FeSn, at 1.7 and 2.6 times the measured."}, "notes": ["BoltzTraP2 interpolated the bands from 552 irreducible k-points. The sums over the Fermi surface are at 300 K, without spin–orbit coupling. The plasma frequency is Drude's, unscreened. All electrons are taken to have one mean free path λ, which isn't calculated. Correlations that make electrons heavier are left out."], "values": {"plasma_frequency_eV": 4.19, "rms_fermi_velocity_1e5_m_per_s": 6.89, "resistivity_times_mean_free_path_1e-16_ohm_m2": 20.4, "lowest_plasma_frequency_eV": 4.07, "highest_plasma_frequency_eV": 4.41, "resistivity_times_mean_free_path_along_best_axis_1e-16_ohm_m2": 19.2, "resistivity_times_mean_free_path_along_worst_axis_1e-16_ohm_m2": 21.1}, "structure": {"cell": {"a": 8.967, "c": 13.132}, "sites": [["Y", "6c", 0, 0, 0.3424], ["Mg", "6c", 0, 0, 0.1039], ["Zn", "9d", 0.5, 0, 0.5], ["Zn", "18f", 0.2963, 0, 0], ["Zn", "18h", 0.1615, 0.8385, 0.4849]], "relaxed_in": "r²SCAN", "starting_structure": "a calculated one from the Alexandria database"}, "ground_state": {"method": "r²SCAN", "program": "dft", "energy_above_hull_meV_per_atom": 12, "magnetic_order": "none"}, "notes_on_the_results": {"notes": ["The plasma frequency is 4.07 eV in the ab plane and 4.41 along c, with a root mean square of 4.19. On their own k-mesh, these sums have 0.23 states per eV and atom at the Fermi level.", "The resistivity times λ is 21.1 × 10⁻¹⁶ Ω m² in the ab plane and 19.2 along c, with a harmonic mean of 20.4."]}, "run_times": {"this_property": ["r²SCAN single point with band energies, 7 runs (19 atoms, 175 k-points): from 11 s (bands at 44 k-points) to 71 s (bands at 552 k-points) on 16 vCPUs (AMD EPYC), summing to 4.3 min.", "BoltzTraP2, band interpolation and Boltzmann transport, 4 runs (19 atoms, 6 bands): from 5 s (44 irreducible k-points) to 10 s (552 irreducible k-points) on 4 vCPUs (Intel Xeon), summing to 29 s.", "Together these used 71 vCPU-minutes."]}}